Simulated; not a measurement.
{"formula": "Cd2Br3F", "space_group": "C2/m", "property": "spin–orbit splittings at the band edges", "method": {"name": "r²SCAN with spin–orbit coupling", "program": "dft", "known_error": "In our tests on 11 semiconductors with no atom heavier than tellurium, r²SCAN's split-off energies were typically 5% under the measured ones (in Carrier and Wei, arXiv:cond-mat/0403409), while its gaps are usually too narrow, and its spin splittings have had only one test against measurement (Sakano et al., arXiv:1205.3005)."}, "notes": ["The bands, and so the gap, were made self-consistent with spin–orbit coupling, with no atom moved.", "The crystal has an inversion, which with time reversal keeps every level twofold, so no band's spins are split.", "Coordinates of k are in the reciprocal axes of the conventional cell.", "The remaining notes are on the crystal's structure and ground state.", "The gap of a halide in r²SCAN+rVV10 is typically 25 to 35% too narrow, by our tests."], "values": {"r²SCAN_gap_without_the_coupling_eV": 3.44, "r²SCAN_gap_with_the_coupling_eV": 3.39, "valence_top_at": "zone-boundary point k = (0, 0, 0.5)", "conduction_bottom_at": "Γ", "valence_spin_splitting_meV": 0, "valence_spin_splitting_coefficient_α_eV_Å": 0, "conduction_spin_splitting_meV": 0, "conduction_spin_splitting_coefficient_α_eV_Å": 0}, "structure": {"cell": {"a": 17.014, "b": 3.879, "c": 12.653, "beta": 126.3}, "sites": [["Cd", "4i", 0.2174, 0, 0.0981], ["Cd", "4i", 0.2752, 0, 0.6484], ["Br", "4i", 0.0993, 0, 0.1776], ["Br", "4i", 0.3582, 0, 0.5138], ["Br", "4i", 0.3769, 0, 0.0997], ["F", "4i", 0.2272, 0, 0.7792]], "relaxed_in": "r²SCAN+rVV10", "starting_structure": "a calculated one from the Alexandria database"}, "ground_state": {"method": "r²SCAN+rVV10", "program": "dft", "energy_above_hull_meV_per_atom": 49, "magnetic_order": "none"}, "notes_on_the_results": {"notes": ["Without the coupling, neither edge is a threefold level that lies clear of the other bands, so no split-off energy is given."]}, "run_times": {"this_property": ["r²SCAN single point, 2 runs (12 atoms): 8 s (36 k-points) and 17 s (120 k-points) on 4 vCPUs (AMD EPYC).", "r²SCAN single point with band energies (12 atoms, 36 k-points, bands at 61 k-points): 7 s on 16 vCPUs (AMD EPYC).", "r²SCAN single point with band energies (12 atoms, 36 k-points, bands at 10 k-points): 9 s on 4 vCPUs (AMD EPYC).", "r²SCAN+SOC single point with band energies (12 atoms, 36 k-points, with a search for the band edges over many further k-points): 9 s on 16 vCPUs (AMD EPYC).", "Together these used 6.5 vCPU-minutes."]}}